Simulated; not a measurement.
{"series": "Guests put into the same voids of amorphous Ir₄₅Ta₅₅, in which only the guest changes", "guest": "Zn", "host": "amorphous Ir₄₅Ta₅₅", "what": "One extra Zn atom, put in turn into each cell's roomiest void and the roomiest that lies 4.5 Å or more from that, and the lowest way that was found out of the place in which it comes to rest. That can be the site of a host atom, which it has pushed away. These are single hops, often uphill or with neighbours moving too, and not a path across the film.", "method": "Plane-wave PAW DFT in our DFT code, in neutral cells at the host's own lattice, with a Gaussian smearing of 0.1 eV and no vibrational terms. r²SCAN relaxed the atoms to about 0.025 eV/Å, and ran climbing-image elastic bands to 0.06, at the one k-point (¼, ¼, ¼) and without the program's default test that a top has only one unstable direction. Its energies are single points with a search for lower electronic states, on a shifted 2×2×2 mesh, with a smooth cutoff centred on 570 eV, and are extrapolated to no smearing. PBEsol and RPBE have the same structures, scaled to the host's volume in that functional, with no relaxation or search of their own, so a very low barrier can come out negative. They start from r²SCAN's state, or for a foreign guest from V to Ni afresh, with a moment on it.", "search": "The learned potential PET-MAD-S 1.6 let the guest fall, up to six times, to any lower state that it found within 2 Å or behind a barrier under 0.3 eV. It then pulled it in up to 16 directions until it rested in a well 2 Å or more away, and relaxed up to six of those paths. r²SCAN ran up to four of the lowest. From r²SCAN's start, another learned potential then made bands to up to 32 points around the guest, and r²SCAN ran up to three of the lowest. Where r²SCAN met a lower start, both searches proposed again from there, for up to six rounds in all. r²SCAN's lowest band from the last start that moves the guest 1.8 Å or more is given, with any that ends in a well preferred.", "definitions": "The solution energy is the cell's with the guest, less the host's and that of an atom of the guest's element. Where the host relaxed to a lower state once the guest was taken out, that state is the reference (host_settled_by_eV). The barrier is the path's top over its start, and the top over the element is the sum of those two. Any settling of the glass along the path counts in its top and end. An element's reference is its crystal, relaxed in each functional: hexagonal close-packed Zn. A rate is (kT/h) exp(−barrier/kT), with that prefactor assumed, for a guest that is already at the start. It ignores the hop back, and so is no rate of diffusion. Neighbours lie within 0.45 Å of the sum of the two covalent radii. Charges and volumes are Bader's, and are null where the program warned of unstable basins at or beside the guest, and for Be, whose charges proved erratic. Moments are Hirshfeld's, and in a host that is otherwise no magnet a small one on the cell alone may be an artefact. atoms_near lists those within 3.6 Å of the guest, by their x, y and z from it in Å. band is at the one k-point, and gives each image's distance of the guest from its start in Å, and its energy in eV. Of the other bands, an unfinished one was usually stopped as too high, so its top is no saddle, and one to no well ends under 0.05 eV below its top. band's_warnings are the program's own codes. estimated_change_at_a_relaxed_volume_eV comes from the pressures and the bulk modulus, and isn't included in any value.", "lab_check": "This missed its check. In 16 scored cases in glasses of metals alone, the main method's mean barrier was on average 48% from the measured activation energy of diffusion (Hahn et al., 1987; Dörner and Mehrer, 1991; Sharma et al., 1994; Faupel et al., 2003; Rigoni et al., 2024), and too low in all, where our mark was 20%. So these single hops' barriers and rates shouldn't be taken for those of long-range diffusion. Changes between guests in one glass were off by a mean of 0.18 eV, or 65% of their measured size, and 8 of the 8 over 0.3 eV had the right sign. Ag's mean barrier in CuZr was 32% over a doubtful measurement that we had set aside beforehand. No solution energy was checked.", "known_errors": "Sites differ, so in nitrides and carbides a case's mean solution energy has a standard error of about 0.24 eV (34% of its typical size), and its mean barrier one of 0.23 eV (18%). In other hosts those are 0.16 eV (26%) and 0.18 eV (16%). A missed path leaves a barrier too high, and a missed site leaves a solution energy too high and usually its barrier too low. A settling of the glass that no run exposed counts as binding, and leaves a solution energy too low. The later rounds of the search lowered the first round's top by over 0.1 eV in 161 of 791 voids. In 5% of hops the motion across the top is chiefly the host's, so the barrier of the guest's own step may differ. In 15 cases, a search twice as hard from another seed moved 90 solution energies by a mean of 0.24 eV (31% of their mean size): 22 down and 14 up by over 0.1 eV, and at worst by 2.0. It moved 88 barriers by a mean of 0.29 eV (22% of their mean size): 22 down and 24 up by over 0.1 eV, and at worst by 2.5. It moved those 15 cases' mean barriers by a mean of 0.16 eV (12% of their mean size). Going from the one k-point to the mesh moved 1309 barriers of voids and vacancies by a mean of 0.05 eV (5% of their mean size), and a 3×3×3 mesh then moved 16 voids' barriers by a mean of 0.02 eV (1% of their mean size). VASP's r²SCAN, on the same structures, differed from 23 barriers by a mean of 0.005 eV (0.5% of their mean size). The test of a top's order left 13 voids' barriers unchanged, 12 of them in metallic glasses. Three more, in trial cells of nitrides, gave no comparison, as the repeat found a lower start. No larger cell was tried.", "the_host": {"cells": "3 periodic cells with no surface, chosen from four or five for a low energy and no strong Bragg peak, though so small a cell can be partly ordered or demixed. Learned potentials quenched them from the melt (NEP89, under 1 GPa, at about 40 and 100 K/ps; PET-MAD-S 1.6 at about 70 K/ps). The learned PET-MAD-S 1.6 annealed each briefly and kept whichever of 630 or more local disturbances, swaps of unlike atoms among them, lowered it, and r²SCAN relaxed it to about zero stress. Such a glass can still settle further, and a deposited film can be more porous, less pure or crystalline.", "atoms_in_a_cell": {"Ir": 45, "Ta": 55}, "in_r²SCAN_without_spin": {"density_g_cm3": 18.39, "one_cell's_rough_bulk_modulus_GPa": 260, "states_at_the_Fermi_level_per_eV_and_atom": 0.63, "mean_Bader_charges_e": {"Ir": -1.43, "Ta": 1.17}}}, "over_the_voids": {"solution_energy_eV": {"count": 6, "mean": {"r²SCAN": 0.2, "PBEsol": 0.12, "RPBE": 0.28}, "r²SCAN's_range": [-0.71, 1.0], "r²SCAN's_standard_error": 0.27, "methods'_agreement_beyond_0.05_eV": {"on_each_member's_sign": {"agree": 4, "disagree": 0, "too_close_to_tell": 2}, "on_each_pair's_order": {"agree": 14, "disagree": 0, "too_close_to_tell": 1}}}, "barrier_eV": {"count": 6, "mean": {"r²SCAN": 1.37, "PBEsol": 1.37, "RPBE": 1.32}, "r²SCAN's_range": [0.33, 2.21], "r²SCAN's_standard_error": 0.29, "methods'_agreement_beyond_0.05_eV": {"on_each_member's_sign": {"agree": 6, "disagree": 0}, "on_each_pair's_order": {"agree": 14, "disagree": 0, "too_close_to_tell": 1}}}, "top_over_the_element_eV": {"count": 6, "mean": {"r²SCAN": 1.58, "PBEsol": 1.49, "RPBE": 1.6}, "r²SCAN's_range": [0.99, 2.93], "r²SCAN's_standard_error": 0.28, "methods'_agreement_beyond_0.05_eV": {"on_each_member's_sign": {"agree": 6, "disagree": 0}, "on_each_pair's_order": {"agree": 13, "disagree": 0, "too_close_to_tell": 2}}}}, "voids": [{"cell": 1, "took_the_site_of_a_host_atom": "Ir", "solution_energy_eV": {"r²SCAN": 1.0, "PBEsol": 0.95, "RPBE": 1.06}, "barrier_eV": {"r²SCAN": 0.33, "PBEsol": 0.23, "RPBE": 0.3}, "top_over_the_element_eV": {"r²SCAN": 1.33, "PBEsol": 1.19, "RPBE": 1.35}, "end_over_start_eV": {"r²SCAN": 0.04, "PBEsol": -0.18, "RPBE": 0.01}, "log10_of_the_hop's_rate_per_s": {"100 °C": {"r²SCAN": 8.5, "PBEsol": 9.7, "RPBE": 8.9, "spread": 1.2}, "400 °C": {"r²SCAN": 10.7, "PBEsol": 11.4, "RPBE": 10.9, "spread": 0.7}}, "in_r²SCAN": {"start's_distance_from_the_void_Å": 1.5, "at_the_start": {"neighbours": {"Ir": {"count": 1, "shortest_Å": 2.52, "mean_Å": 2.52}, "Ta": {"count": 10, "shortest_Å": 2.54, "mean_Å": 2.93}}, "charge_e": -0.4, "volume_Å³": 14.6, "moment_μB": 0.0, "atoms_near": "Ir -0.32 1.77 -1.76; Ta 0.25 -0.07 2.52; Ta -0.31 -1.75 -1.95; Ta 1.98 0.31 -2.04; Ta -1.84 -2.13 0.59; Ta -2.39 -0.02 -1.60; Ta -0.86 2.65 0.83; Ta 2.75 0.55 0.99; Ta -2.85 0.56 1.18; Ta 0.88 -3.00 0.43; Ta 1.81 2.80 -0.33; Ir 2.83 -1.71 -0.74"}, "host_atoms_displaced_over_1_Å_at_the_start": {"Ir": 1}, "rise_in_the_cell's_pressure_on_insertion_GPa": 1.94, "estimated_change_at_a_relaxed_volume_eV": {"solution_energy": -0.08, "barrier": 0.02}, "at_the_top": {"neighbours": {"Ir": {"count": 2, "shortest_Å": 2.46, "mean_Å": 2.64}, "Ta": {"count": 6, "shortest_Å": 2.55, "mean_Å": 2.73}}, "charge_e": -0.29, "volume_Å³": 13.7, "moment_μB": 0.0, "atoms_near": "Ir -0.59 1.99 -1.32; Ta -0.23 0.50 2.49; Ta -0.76 -1.38 -2.03; Ta 0.42 -2.67 0.31; Ta 2.36 1.17 0.79; Ir 2.39 -1.28 -0.76; Ta 1.51 0.56 -2.40; Ta -2.31 -1.70 0.45; Ir 1.89 -1.28 2.09; Ta -2.83 0.38 -1.80; Ta -3.23 1.04 0.94; Ta -1.34 3.21 0.84; Ir -0.73 -2.16 2.77"}, "moving_most_across_the_top": "the guest", "at_the_end": {"neighbours": {"Ir": {"count": 4, "shortest_Å": 2.49, "mean_Å": 2.7}, "Ta": {"count": 6, "shortest_Å": 2.63, "mean_Å": 2.81}}, "charge_e": -0.2, "volume_Å³": 13.6, "moment_μB": 0.0}, "jump_Å": 2.27, "neighbours_left_behind": 5, "other_atoms_that_moved_over_1_Å": ["Ir 1.9", "Ta 1.9"], "band": [[0.0, 0.0], [0.2, 0.19], [0.7, 0.34], [1.2, 0.3], [1.4, 0.24], [1.4, 0.23], [1.6, 0.34], [2.0, 0.24], [2.3, 0.03]], "other_bands'_tops_eV": ["0.34", "1.97", "2.63 (unfinished)"], "moved_with_spin": false, "rise_in_the_cell's_pressure_from_start_to_top_GPa": -0.27}}, {"cell": 1, "solution_energy_eV": {"r²SCAN": 0.11, "PBEsol": 0.05, "RPBE": 0.24}, "barrier_eV": {"r²SCAN": 1.41, "PBEsol": 1.46, "RPBE": 1.32}, "top_over_the_element_eV": {"r²SCAN": 1.52, "PBEsol": 1.5, "RPBE": 1.56}, "end_over_start_eV": {"r²SCAN": 1.18, "PBEsol": 1.28, "RPBE": 1.14}, "log10_of_the_hop's_rate_per_s": {"100 °C": {"r²SCAN": -6.1, "PBEsol": -6.8, "RPBE": -4.9, "spread": 1.9}, "400 °C": {"r²SCAN": 2.6, "PBEsol": 2.2, "RPBE": 3.3, "spread": 1.1}}, "in_r²SCAN": {"start's_distance_from_the_void_Å": 1.0, "at_the_start": {"neighbours": {"Ir": {"count": 4, "shortest_Å": 2.67, "mean_Å": 2.82}, "Ta": {"count": 7, "shortest_Å": 2.46, "mean_Å": 2.74}}, "charge_e": -0.37, "volume_Å³": 12.9, "moment_μB": 0.0, "atoms_near": "Ta 1.39 0.75 -1.88; Ta 0.25 0.31 2.52; Ta -2.37 -0.40 0.92; Ta -0.04 -2.49 0.83; Ir 1.02 2.40 0.57; Ir 0.17 -1.82 -1.96; Ta -1.72 0.18 -2.26; Ta 2.73 0.60 0.74; Ir -0.93 2.46 -1.20; Ir -1.47 2.10 1.60; Ta 2.54 -1.84 -0.81; Ir -2.25 -2.16 -0.96"}, "host_atoms_displaced_over_1_Å_at_the_start": {}, "rise_in_the_cell's_pressure_on_insertion_GPa": 1.5, "estimated_change_at_a_relaxed_volume_eV": {"solution_energy": -0.05, "barrier": -0.04}, "at_the_top": {"neighbours": {"Ir": {"count": 1, "shortest_Å": 2.94, "mean_Å": 2.94}, "Ta": {"count": 7, "shortest_Å": 2.4, "mean_Å": 2.72}}, "charge_e": -0.52, "volume_Å³": 14.3, "moment_μB": 0.0, "atoms_near": "Ta -1.28 -2.01 -0.30; Ta -0.77 1.56 1.77; Ta 1.93 1.58 -0.23; Ta 1.61 -1.15 -1.71; Ta 0.21 1.41 -2.49; Ir 0.14 -1.82 2.30; Ta -3.00 0.62 -0.17; Ir -0.84 -0.96 -2.81; Ta 2.50 -1.32 1.32; Ir 1.53 0.67 2.64; Ir -2.37 -0.88 1.92; Ir 0.06 3.22 -0.29"}, "moving_most_across_the_top": "the guest", "at_the_end": {"neighbours": {"Ir": {"count": 2, "shortest_Å": 2.49, "mean_Å": 2.54}, "Ta": {"count": 5, "shortest_Å": 2.44, "mean_Å": 2.54}}, "charge_e": -0.54, "volume_Å³": 13.9, "moment_μB": 0.0}, "jump_Å": 2.36, "neighbours_left_behind": 7, "other_atoms_that_moved_over_1_Å": [], "band": [[0.0, 0.0], [0.3, 0.13], [0.8, 0.66], [1.1, 1.15], [1.6, 1.39], [2.1, 1.19], [2.4, 1.1]], "other_bands'_tops_eV": ["1.39", "2.03 (unfinished)", "2.03 (unfinished)", "2.03 (unfinished)"], "moved_with_spin": false, "rise_in_the_cell's_pressure_from_start_to_top_GPa": 0.58}}, {"cell": 2, "solution_energy_eV": {"r²SCAN": -0.71, "PBEsol": -0.81, "RPBE": -0.58}, "barrier_eV": {"r²SCAN": 2.21, "PBEsol": 2.28, "RPBE": 2.06}, "top_over_the_element_eV": {"r²SCAN": 1.49, "PBEsol": 1.47, "RPBE": 1.48}, "end_over_start_eV": {"r²SCAN": 1.75, "PBEsol": 1.91, "RPBE": 1.71}, "log10_of_the_hop's_rate_per_s": {"100 °C": {"r²SCAN": -16.9, "PBEsol": -17.9, "RPBE": -15.0, "spread": 2.9}, "400 °C": {"r²SCAN": -3.4, "PBEsol": -3.9, "RPBE": -2.3, "spread": 1.6}}, "in_r²SCAN": {"start's_distance_from_the_void_Å": 0.2, "at_the_start": {"neighbours": {"Ir": {"count": 5, "shortest_Å": 2.49, "mean_Å": 2.61}, "Ta": {"count": 6, "shortest_Å": 2.6, "mean_Å": 2.85}}, "charge_e": 0.05, "volume_Å³": 11.8, "moment_μB": 0.0, "atoms_near": "Ir 1.38 2.08 0.05; Ir -0.28 -1.17 2.25; Ir 2.44 -0.46 0.63; Ta -0.44 -0.61 -2.49; Ir -1.64 -2.04 -0.14; Ta -2.22 0.43 1.44; Ir -2.57 0.39 -1.05; Ta 0.93 -2.66 0.48; Ta -0.92 2.54 -1.02; Ta 2.26 0.38 -1.95; Ta 0.91 1.10 2.69"}, "host_atoms_displaced_over_1_Å_at_the_start": {}, "rise_in_the_cell's_pressure_on_insertion_GPa": 1.42, "estimated_change_at_a_relaxed_volume_eV": {"solution_energy": -0.03, "barrier": -0.06}, "at_the_top": {"neighbours": {"Ir": {"count": 4, "shortest_Å": 2.39, "mean_Å": 2.63}, "Ta": {"count": 5, "shortest_Å": 2.5, "mean_Å": 2.78}}, "charge_e": 0.03, "volume_Å³": 12.1, "moment_μB": 0.0, "atoms_near": "Ir 1.93 0.31 -1.38; Ta -1.88 -1.59 0.44; Ir -0.81 0.83 2.24; Ta 1.58 -0.57 1.91; Ta -0.46 1.07 -2.27; Ir -2.32 1.20 -0.08; Ta -0.33 2.88 0.63; Ir 0.30 -2.72 1.22; Ir -2.04 -1.15 -2.09; Ta 2.73 1.87 0.59; Ir 2.81 -2.10 -0.44"}, "moving_most_across_the_top": "the guest", "at_the_end": {"neighbours": {"Ir": {"count": 4, "shortest_Å": 2.4, "mean_Å": 2.6}, "Ta": {"count": 5, "shortest_Å": 2.54, "mean_Å": 2.63}}, "charge_e": -0.25, "volume_Å³": 12.3, "moment_μB": 0.0}, "jump_Å": 2.75, "neighbours_left_behind": 7, "other_atoms_that_moved_over_1_Å": [], "band": [[0.0, 0.0], [0.0, 0.03], [0.1, -0.02], [0.1, 0.2], [0.4, 0.75], [1.1, 1.78], [2.0, 2.1], [2.5, 1.87], [2.8, 1.67]], "band's_warnings": ["neb_end_point"], "other_bands'_tops_eV": ["3.18", "3.24", "2.45 (unfinished)", "2.96 (unfinished)", "3.33 (unfinished)"], "proposed_paths_that_gave_no_band": 1, "moved_with_spin": false, "rise_in_the_cell's_pressure_from_start_to_top_GPa": 0.94}}, {"cell": 2, "took_the_site_of_a_host_atom": "Ta", "solution_energy_eV": {"r²SCAN": 0.94, "PBEsol": 0.83, "RPBE": 0.87}, "barrier_eV": {"r²SCAN": 1.99, "PBEsol": 2.04, "RPBE": 2.0}, "top_over_the_element_eV": {"r²SCAN": 2.93, "PBEsol": 2.87, "RPBE": 2.87}, "end_over_start_eV": {"r²SCAN": 1.86, "PBEsol": 1.88, "RPBE": 1.85}, "log10_of_the_hop's_rate_per_s": {"100 °C": {"r²SCAN": -14.1, "PBEsol": -14.6, "RPBE": -14.1, "spread": 0.5}, "400 °C": {"r²SCAN": -1.8, "PBEsol": -2.1, "RPBE": -1.8, "spread": 0.3}}, "in_r²SCAN": {"start's_distance_from_the_void_Å": 1.9, "at_the_start": {"neighbours": {"Ir": {"count": 5, "shortest_Å": 2.54, "mean_Å": 2.71}, "Ta": {"count": 6, "shortest_Å": 2.79, "mean_Å": 2.94}}, "charge_e": 0.23, "volume_Å³": 11.9, "moment_μB": 0.0, "atoms_near": "Ir -1.29 -2.06 -0.73; Ir 0.54 1.66 -1.98; Ir -0.18 0.09 2.63; Ir 1.61 -2.25 -0.18; Ta 1.76 2.07 0.62; Ta -2.72 0.62 -0.71; Ta 2.67 0.05 -1.18; Ta 2.31 -0.59 1.71; Ir -0.84 2.82 -0.14; Ta -0.07 -2.55 1.68; Ta -0.95 -0.04 -2.91; Ir -2.55 -0.61 1.63"}, "host_atoms_displaced_over_1_Å_at_the_start": {"Ir": 1, "Ta": 2}, "rise_in_the_cell's_pressure_on_insertion_GPa": 2.46, "estimated_change_at_a_relaxed_volume_eV": {"solution_energy": -0.1, "barrier": -0.06}, "at_the_top": {"neighbours": {"Ir": {"count": 5, "shortest_Å": 2.4, "mean_Å": 2.59}, "Ta": {"count": 3, "shortest_Å": 2.57, "mean_Å": 2.65}}, "charge_e": -0.06, "volume_Å³": 12.3, "moment_μB": 0.0, "atoms_near": "Ir -0.30 -0.33 -2.36; Ir -2.12 1.07 0.62; Ir 0.46 2.35 0.59; Ta 0.99 -2.35 0.31; Ta 2.54 0.59 0.67; Ta -0.12 -0.34 2.67; Ir -1.64 -2.23 0.27; Ir 2.29 -0.90 -1.41; Ta -1.91 2.13 -1.85; Ta -3.41 -0.65 -0.90"}, "moving_most_across_the_top": "Ir, 2.4 Å from the guest", "at_the_end": {"neighbours": {"Ir": {"count": 5, "shortest_Å": 2.43, "mean_Å": 2.6}, "Ta": {"count": 3, "shortest_Å": 2.57, "mean_Å": 2.68}}, "charge_e": -0.03, "volume_Å³": 12.4, "moment_μB": 0.0}, "jump_Å": 2.09, "neighbours_left_behind": 6, "other_atoms_that_moved_over_1_Å": ["Ta 1.4", "Ir 1.2", "Ir 1.1"], "band": [[0.0, 0.0], [0.2, 0.13], [0.5, 0.43], [0.5, 0.62], [0.5, 0.6], [0.7, 1.38], [1.5, 1.72], [1.8, 1.99], [2.0, 2.07], [2.0, 1.97], [2.1, 1.94]], "other_bands'_tops_eV": ["2.08", "2.60 (unfinished)", "3.54 (unfinished)", "3.92 (unfinished)"], "moved_with_spin": false, "rise_in_the_cell's_pressure_from_start_to_top_GPa": 0.56}}, {"cell": 3, "doubts": ["Some of these results are doubtful; see the notes after them."], "solution_energy_eV": {"r²SCAN": 0.13, "PBEsol": -0.02, "RPBE": 0.16}, "barrier_eV": {"r²SCAN": 0.86, "PBEsol": 0.79, "RPBE": 0.84}, "top_over_the_element_eV": {"r²SCAN": 0.99, "PBEsol": 0.77, "RPBE": 1.0}, "end_over_start_eV": {"r²SCAN": 0.61, "PBEsol": 0.5, "RPBE": 0.61}, "log10_of_the_hop's_rate_per_s": {"100 °C": {"r²SCAN": 1.2, "PBEsol": 2.2, "RPBE": 1.6, "spread": 1.0}, "400 °C": {"r²SCAN": 6.7, "PBEsol": 7.2, "RPBE": 6.9, "spread": 0.5}}, "in_r²SCAN": {"start's_distance_from_the_void_Å": 0.6, "at_the_start": {"neighbours": {"Ir": {"count": 4, "shortest_Å": 2.5, "mean_Å": 2.57}, "Ta": {"count": 6, "shortest_Å": 2.66, "mean_Å": 2.92}}, "charge_e": 0.06, "volume_Å³": 12.5, "moment_μB": 0.0, "atoms_near": "Ir -1.99 1.48 -0.30; Ir 1.27 -2.16 -0.08; Ir -0.23 -0.87 -2.39; Ta 2.44 0.68 0.82; Ir 0.71 -0.36 2.60; Ta -1.29 1.25 2.20; Ta 0.35 2.86 -0.12; Ta -2.48 -1.22 -0.91; Ta -1.09 -2.08 1.78; Ta 2.49 -0.75 -1.95; Ir 2.42 2.01 -1.64; Ir -3.22 -0.35 1.51"}, "host_atoms_displaced_over_1_Å_at_the_start": {"Ir": 2}, "rise_in_the_cell's_pressure_on_insertion_GPa": 2.01, "estimated_change_at_a_relaxed_volume_eV": {"solution_energy": -0.08, "barrier": 0.02}, "at_the_top": {"neighbours": {"Ir": {"count": 6, "shortest_Å": 2.46, "mean_Å": 2.72}, "Ta": {"count": 4, "shortest_Å": 2.61, "mean_Å": 2.73}}, "charge_e": 0.07, "volume_Å³": 11.7, "moment_μB": 0.0, "atoms_near": "Ir -0.27 -2.44 -0.01; Ir 2.48 0.52 0.34; Ir -1.80 -0.14 1.86; Ir -1.80 1.89 -0.12; Ta 0.44 1.44 2.14; Ta 1.44 -0.11 -2.19; Ta -2.52 -0.62 -0.89; Ta 0.54 2.74 -0.86; Ir -0.84 1.24 -2.64; Ir -0.84 -1.56 -2.51; Ta 2.55 -2.23 0.10; Ta 1.98 -0.90 2.74"}, "moving_most_across_the_top": "Ir, 6.1 Å from the guest", "at_the_end": {"neighbours": {"Ir": {"count": 5, "shortest_Å": 2.47, "mean_Å": 2.64}, "Ta": {"count": 6, "shortest_Å": 2.6, "mean_Å": 2.85}}, "charge_e": 0.0, "volume_Å³": 11.6, "moment_μB": 0.0}, "jump_Å": 2.66, "neighbours_left_behind": 5, "other_atoms_that_moved_over_1_Å": ["Ta 1.2"], "band": [[0.0, 0.0], [0.2, 0.09], [0.9, 0.29], [1.5, 0.61], [2.2, 0.8], [2.5, 0.85], [2.7, 0.87], [2.7, 0.66], [2.7, 0.67], [2.7, 0.58]], "other_bands'_tops_eV": ["1.09 (unfinished)", "3.00 (unfinished)", "1.38 (unfinished)"], "proposed_paths_that_gave_no_band": 1, "moved_with_spin": false, "rise_in_the_cell's_pressure_from_start_to_top_GPa": -0.3}, "notes_on_the_results": {"doubts": ["The motion across the top is chiefly that of other atoms, so the barrier of the hopping atom's own step may differ."]}}, {"cell": 3, "solution_energy_eV": {"r²SCAN": -0.24, "PBEsol": -0.3, "RPBE": -0.08}, "barrier_eV": {"r²SCAN": 1.44, "PBEsol": 1.43, "RPBE": 1.43}, "top_over_the_element_eV": {"r²SCAN": 1.21, "PBEsol": 1.14, "RPBE": 1.35}, "end_over_start_eV": {"r²SCAN": 1.26, "PBEsol": 1.18, "RPBE": 1.22}, "log10_of_the_hop's_rate_per_s": {"100 °C": {"r²SCAN": -6.6, "PBEsol": -6.5, "RPBE": -6.4, "spread": 0.2}, "400 °C": {"r²SCAN": 2.3, "PBEsol": 2.4, "RPBE": 2.5, "spread": 0.2}}, "in_r²SCAN": {"start's_distance_from_the_void_Å": 0.3, "at_the_start": {"neighbours": {"Ir": {"count": 4, "shortest_Å": 2.41, "mean_Å": 2.52}, "Ta": {"count": 5, "shortest_Å": 2.62, "mean_Å": 2.69}}, "charge_e": -0.1, "volume_Å³": 11.6, "moment_μB": 0.0, "atoms_near": "Ir 0.87 -1.97 1.08; Ir -1.77 1.60 0.56; Ir -1.47 -1.80 -1.02; Ta -1.22 1.17 -1.99; Ir 1.57 0.66 -2.06; Ta 2.58 0.25 0.71; Ta 0.87 2.54 -0.29; Ta 0.19 0.72 2.61; Ta 1.10 -1.81 -1.70; Ta -1.92 -2.51 1.48"}, "host_atoms_displaced_over_1_Å_at_the_start": {}, "rise_in_the_cell's_pressure_on_insertion_GPa": 1.68, "estimated_change_at_a_relaxed_volume_eV": {"solution_energy": -0.05, "barrier": 0.0}, "at_the_top": {"neighbours": {"Ir": {"count": 3, "shortest_Å": 2.39, "mean_Å": 2.52}, "Ta": {"count": 6, "shortest_Å": 2.53, "mean_Å": 2.83}}, "charge_e": -0.18, "volume_Å³": 13.1, "moment_μB": 0.0, "atoms_near": "Ir 1.38 1.93 -0.31; Ir 0.26 -1.30 -2.07; Ta -1.09 0.84 2.12; Ta -0.19 -2.46 0.69; Ta -2.00 0.14 -1.78; Ir 2.40 -1.24 0.08; Ta 1.89 1.03 2.01; Ta 0.83 1.26 -2.68; Ta -2.91 -1.12 0.72; Ir 1.09 -1.38 2.69"}, "moving_most_across_the_top": "Ir, 2.4 Å from the guest", "at_the_end": {"neighbours": {"Ir": {"count": 3, "shortest_Å": 2.44, "mean_Å": 2.65}, "Ta": {"count": 6, "shortest_Å": 2.59, "mean_Å": 2.82}}, "charge_e": -0.2, "volume_Å³": 14.0, "moment_μB": 0.0}, "jump_Å": 1.98, "neighbours_left_behind": 4, "other_atoms_that_moved_over_1_Å": ["Ir 2.0", "Ta 1.0"], "band": [[0.0, 0.0], [0.2, 0.09], [0.8, 0.37], [1.5, 0.56], [1.8, 0.54], [1.9, 0.83], [2.0, 1.12], [2.1, 1.48], [2.0, 1.37], [2.0, 1.2]], "other_bands'_tops_eV": ["1.48", "1.66 (unfinished)", "1.82 (unfinished)", "2.09 (unfinished)", "2.12 (unfinished)"], "moved_with_spin": false, "rise_in_the_cell's_pressure_from_start_to_top_GPa": 0.0}}], "run_times": ["a search for paths on the learned potential PET-MAD-S 1.6 (101 atoms): 2,728 s on 16 vCPUs (Intel Xeon).", "r²SCAN relaxations and elastic bands in our DFT code, for a guest in a void, 12 runs (101 atoms): 45 to 161 s each on one H100.", "searches for saddles and their ends with a learned potential, and not DFT, 6 runs (101 atoms): 23 to 72 s each on one shared H100.", "searches for lower electronic states, and single points in r²SCAN, PBEsol and RPBE, in our DFT code, 7 runs (100 to 101 atoms): 60 to 192 s each on one H100.", "r²SCAN relaxation of an element's crystal in our DFT code (2 atoms): 11 s on 8 vCPUs (AMD EPYC 9755).", "PBEsol relaxation of an element's crystal in our DFT code (2 atoms): 11 s on 8 vCPUs (AMD EPYC 9755).", "RPBE relaxation of an element's crystal in our DFT code (2 atoms): 8 s on 8 vCPUs (AMD EPYC 9755).", "searches for lower electronic states, and single points in r²SCAN, PBEsol and RPBE, in our DFT code, 2 runs (100 atoms): 58 to 59 s each on one H200."]}